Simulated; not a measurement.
{"formula": "CeHg3Se2F6", "space_group": "C2/m", "property": "effective masses", "method": {"name": "r²SCAN+rVV10 without spin–orbit coupling or phonons, as the bare bands' conductivity masses, averaged over each edge's carriers at 300 K", "program": "The DFT code and BoltzTraP2 26.3.1"}, "notes": ["A carrier's mass is the harmonic mean over directions.", "The distance to the next band is the least at one k-point, among the states within 0.1 eV of the edge.", "A density-of-states mass gives the effective density of states at 300 K, and can lie under the conductivity mass where a band isn't parabolic.", "Spin–orbit coupling on its heavy atoms can change the masses markedly.", "Values are capped at 50 mₑ. A heavier mass is only rough, and the interpolation's noise can make it far too light.", "Coordinates of k are in the reciprocal axes of the conventional cell.", "The remaining notes are on the crystal's structure and ground state.", "The gap of a halide in r²SCAN+rVV10 is typically 25 to 35% too narrow, by our tests."], "caution": "Some of these results are doubtful; see the notes after them.", "values": {"electron_mass_mₑ": 22, "electron_masses_by_direction_mₑ": {"along c": 7.5, "along b": "over 50", "normal to the bc plane": "over 50"}, "electron_density_of_states_mass_mₑ": 20, "effective_density_of_conduction_states_at_300_K_per_cm3": 2.2e+21, "conduction_bottom_at": "zone-boundary point k = (0.5, 0.5, −0.5)", "distance_to_the_next_conduction_band_eV": 0.05, "hole_mass_mₑ": 1.4, "hole_masses_by_direction_mₑ": {"at 5° from c": 0.63, "along b": 2.8, "at 5° from the normal to the bc plane": 3.9}, "hole_density_of_states_mass_mₑ": 3.0, "effective_density_of_valence_states_at_300_K_per_cm3": 1.3e+20, "valence_top_at": "zone-boundary point k = (0.5, 0.5, 0)", "distance_to_the_next_valence_band_eV": 0.07}, "structure": {"cell": {"a": 13.074, "b": 8.156, "c": 4.071, "beta": 92.66}, "sites": [["Ce", "2a", 0, 0, 0], ["Hg", "2d", 0, 0.5, 0.5], ["Hg", "4f", 0.25, 0.25, 0.5], ["Se", "4i", 0.3241, 0, 0.241], ["F", "4i", 0.0949, 0, 0.538], ["F", "8j", 0.1012, 0.2127, 1.0518]], "relaxed_in": "r²SCAN+rVV10", "starting_structure": "a calculated one from the Alexandria database"}, "ground_state": {"method": "r²SCAN+rVV10", "program": "dft", "energy_above_hull_meV_per_atom": 6, "magnetic_order": "none"}, "notes_on_the_results": {"notes": ["Electrons, whose edge lies at the zone-boundary point k = (0.5, 0.5, −0.5): 7.49 mₑ along c, 19000 along b and over 31000 normal to the bc plane, with a harmonic mean of 22.5. Their density-of-states mass, with all bands and valleys, is 20.0 mₑ. At the edge's own wavevector, the next band lies 0.18 eV higher. Among the states within 0.1 eV of the edge, that vertical distance falls to about 0.05 eV.", "The gap of these bands, 1.45 eV, is well under HSE06's with spin–orbit coupling, 2.43, so their edges may be other states than the real ones, or have other shapes.", "The conduction band may be cerium's 4f, which r²SCAN misplaces.", "The remaining notes are on the crystal's structure and ground state.", "The crystal's relaxation moved far from the starting structure.", "The crystal's strongest bonds, judged by their lengths, formed layers before its relaxation, and now form a three-dimensional network.", "The crystal lies 6 meV per atom above another structure of this formula, one from our own calculations in space group P321."], "on_the_method": {"known_error": "We have no test on bands as narrow as its electrons', whose masses depend strongly on the functional, and whose real carriers often hop as small polarons."}}, "run_times": {"this_property": ["r²SCAN+rVV10 single point with band energies, 5 runs (12 atoms, 45 k-points): from 7 s (bands at 74 k-points) to 23 s (bands at 320 k-points) on 16 vCPUs, summing to 82 s.", "r²SCAN+rVV10 single point with band energies (12 atoms, 45 k-points, bands at 1 k-point): 10 s on 4 vCPUs (Intel Xeon).", "BoltzTraP2, band interpolation and Boltzmann transport (12 atoms, 8 bands, 498 irreducible k-points): 7 s on 4 vCPUs (Intel Xeon).", "Together these used 23 vCPU-minutes."]}}